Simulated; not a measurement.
{"formula": "CaMgSi", "space_group": "Pnma", "property": "the elastic constants, and the bulk, shear and Young's moduli, in a hybrid", "method": {"name": "small strains in a hybrid, starting from the crystal as relaxed in PBE0", "program": "dft", "run_in": "PBE0", "as_run": ["The DFT code strained the relaxed crystal in PBE0. Its stresses aren't corrected for its coarse k-mesh, since r²SCAN's gap is so narrow that a strain may close it."], "in_general": "The crystal is strained slightly along each independent direction, in the hybrid that relaxed it and its own magnetic order. Each cell's atoms are relaxed on a coarse k-mesh, and r²SCAN's change of stress on a fine one corrects for that, except in a magnetic or correlated insulator, or where a strain nearly closes r²SCAN's gap. The moduli are Hill's means at 0 K. The DFT code relaxes the crystal and each strained cell's atoms, and gives the stresses. Our own scripts combine them and fit the constants."}, "caution": "Some of these results are doubtful; see the notes after them.", "structure": {"cell": {"a": 7.463, "b": 4.426, "c": 8.274}, "sites": [["Ca", "4c", 0.0193, 0.25, 0.1812], ["Mg", "4c", 0.1439, 0.25, 0.5639], ["Si", "4c", 0.2709, 0.25, 0.8854]], "relaxed_in": "PBE0", "starting_structure": "a measured one from the Crystallography Open Database"}, "values": {"bulk_modulus_in_GPa": 54, "shear_modulus_in_GPa": 44, "Young's_modulus_in_GPa": 104}, "notes_on_the_results": {"notes": ["The DFT code strained the relaxed crystal in PBE0. Its stresses aren't corrected for its coarse k-mesh, since r²SCAN's gap is so narrow that a strain may close it.", "Elastic constants in GPa (atoms relaxed under strains of about 1%, x along a and y in the plane of a and b): C₁₁ = 116, C₁₂ = 19.2, C₁₃ = 21.4, C₂₂ = 121, C₂₃ = 36.6, C₃₃ = 94.5, C₄₄ = 53.1, C₅₅ = 42.2, C₆₆ = 44.8.", "A polycrystal, by Hill's mean: bulk modulus 53.7 GPa, shear modulus 44.4 GPa, Young's modulus 104 GPa, Poisson's ratio 0.18."]}, "run_times": {"this_calculation": ["PBE0 relaxation in a fixed cell for the elastic constants, 7 runs (12 atoms, 45 k-points): from 21 s (2 steps) to 41 s (3 steps) on 16 vCPUs, summing to 3.1 min."]}}